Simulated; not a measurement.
{"molecule": "Cu(OAc)2", "what": "The cross section and rate for the ionisation of bis(acetato)copper by electrons, with its polarisability, in the gas", "formula": "C4H6CuO4", "ligands": {"OAc": "acetato"}, "about": "Each species is calculated as one molecule in vacuum, in its lowest form found. Molecules are chosen to fill series, and some have never been made.", "series": ["The ions of M(OAc)2, in the gas", "The ions of CuX2, in the gas"], "method": {"structure": "The lowest form found of the neutral, a doublet, from starts that the learned potential OrbMol-v2 proposed. It was relaxed in ωB97X-D3(BJ), in PySCF.", "cross_section": "The binary-encounter-Bethe (BEB) model of Kim and Rudd (Phys. Rev. A 50, 3954), a formula with no fitted constant, on the binding and kinetic energies of Hartree–Fock orbitals from PySCF 2.15.1. Those are in def2-TZVP. The level with the largest share (68%) of the orbital that ωB97X-D3(BJ)'s ion lacks is moved to ωB97M-V's vertical ionisation energy, as is any that lies above that, and the others keep Hartree–Fock's energies, which are often too deep. The rates depend strongly on those levels, so they're rougher than the peak. It's the total over all the ions that a collision gives, but leaves out excitation followed by autoionisation. Orbitals of like energies are listed together. Atoms beyond Ne have that basis uncontracted, and SBKJC core potentials, after Huo and Kim (Chem. Phys. Lett. 319, 576). Ionisation from those cores is left out.", "on_G₀W₀'s_levels": "The same sum, on ωB97X-D3(BJ)'s orbitals in that basis, with their binding energies from PySCF's G₀W₀ (density-fitted, by analytic continuation), and with no level moved. Each estimates a band of the photoelectron spectrum, without spin–orbit coupling, though beyond about 20 eV a real band often breaks up into satellites. Levels that DFT puts deeper than 40 eV only keep DFT's energies, and are marked so. A level's make-up is Löwdin's, in the free atoms' orbitals. Each spin has levels of its own, which only roughly stand for the ion's multiplets.", "dipole_and_polarisability": "ωB97M-V without its VV10 term, in PySCF, with all electrons in x2c-TZVPPall and diffuse functions. The polarisability is the electronic part alone, from the dipole in small static fields."}, "checks_against_measurements": ["On 1 measured peak cross section of a transition metal's compound, BEB on Hartree–Fock's levels is off by 0.30 Å² (2.0%), but that is too few to judge. BEB on G₀W₀'s levels is off by 9.7%.", "The rates, and the cross sections away from the peak, aren't checked.", "On 23 measured first photoelectron bands of transition metals' compounds (mostly closed shells), G₀W₀ is off by a mean of 0.25 eV (2.6%) and at most 0.7 eV, which passes the limit of 5% that was set beforehand. Their deeper levels aren't checked.", "On 16 measured polarisabilities (of hydrides, halides, three metallocenes and OsO4), ωB97M-V is off by a mean of 0.31 Å³ (3.6%), which passes the limit of 6% that was set beforehand, as do its trends. It had no case like this one, so this counts as unchecked."], "doubts": ["Some of these results are doubtful; see the notes after them."], "vertical_ionisation_energy_eV": {"ωB97M-V": 9.82, "PBE0-D3(BJ)": 9.51, "r²SCAN-D4": 8.82, "B2GP-PLYP-D3(BJ)": 9.04}, "Hartree–Fock_orbitals_[binding_eV,kinetic_eV,electrons]": [[12.3, 88.1, 1, "moved to the ionisation energy"], [12.6, 64.0, 4], [12.8, 65.7, 1], [13.2, 57.9, 2], [13.2, 67.7, 2], [14.0, 57.4, 2], [14.9, 46.1, 1], [14.9, 53.1, 1], [15.1, 35.5, 2], [15.5, 34.9, 4], [17.0, 76.1, 1], [17.2, 56.3, 1], [17.4, 153.9, 1], [17.6, 37.4, 2], [17.6, 77.3, 1], [17.9, 104.6, 1], [18.4, 54.9, 3], [18.5, 48.2, 2], [18.5, 206.7, 1], [18.9, 264.0, 1], [19.5, 224.0, 2], [20.3, 259.1, 2], [20.6, 164.1, 1], [20.7, 60.2, 2], [21.0, 140.1, 1], [21.2, 110.9, 1], [21.5, 173.0, 1], [23.3, 249.3, 1], [27.8, 38.9, 4], [36.0, 77.4, 4], [39.5, 66.8, 4], [95.3, 138.1, 2], [97.7, 138.2, 2], [100.6, 139.6, 2], [145.2, 72.4, 1], [148.4, 72.9, 1], [308.0, 436.0, 8], [559.4, 794.4, 8]], "BEB_cross_section_Å²": {"10 eV": 0.00561, "12 eV": 0.075, "15 eV": 0.684, "20 eV": 3.16, "30 eV": 8.03, "50 eV": 13.0, "70 eV": 14.9, "100 eV": 15.4, "200 eV": 13.6, "500 eV": 8.75, "1000 eV": 5.54}, "its_peak": {"eV": 98, "Å²": 15.4}, "BEB_rate_coefficient_for_Maxwellian_electrons_m³_per_s": {"kT = 2 eV": {"value": 1.1e-16, "with_the_methods'_highest_and_lowest_ionisation_energies": [1.1e-16, 1.4e-16]}, "kT = 3 eV": {"value": 1.3e-15, "with_the_methods'_highest_and_lowest_ionisation_energies": [1.3e-15, 1.4e-15]}, "kT = 5 eV": {"value": 1.1e-14, "with_the_methods'_highest_and_lowest_ionisation_energies": [1.1e-14, 1.2e-14]}, "kT = 10 eV": {"value": 7.7e-14, "with_the_methods'_highest_and_lowest_ionisation_energies": [7.7e-14, 7.9e-14]}}, "on_G₀W₀'s_levels": {"G₀W₀_levels_[binding_eV,kinetic_eV,electrons,make-up]": [[10.0, 124.1, 1, "81% O 2p"], [10.9, 67.4, 1, "97% O 2p"], [11.2, 90.2, 2, "90% O 2p"], [11.4, 66.1, 3, "98% O 2p"], [11.6, 60.7, 1, "73% O 2p"], [11.9, 60.8, 1, "71% O 2p, 22% C 2p"], [11.9, 99.6, 1, "74% O 2p, 21% Cu 3d"], [11.9, 141.1, 1, "40% Cu 3d, 36% O 2p"], [12.3, 199.4, 1, "63% Cu 3d"], [12.4, 107.2, 1, "46% O 2p, 24% Cu 3d"], [12.9, 164.1, 1, "47% Cu 3d, 23% O 2p"], [13.1, 194.1, 1, "67% Cu 3d"], [13.1, 229.8, 2, "81% Cu 3d"], [13.6, 225.4, 2, "77% Cu 3d"], [13.7, 250.6, 1, "93% Cu 3d"], [14.1, 37.0, 2, "44% C 2p, 28% O 2p"], [14.2, 78.2, 1, "43% O 2p, 25% C 2p"], [14.3, 91.9, 1, "36% C 2p, 28% Cu 3d"], [14.6, 122.9, 2, "36% Cu 3d, 32% C 2p"], [14.7, 36.6, 3, "48% C 2p, 31% H 1s"], [16.2, 38.1, 2, "50% C 2p, 36% O 2p"], [16.3, 51.7, 1, "45% C 2p, 35% O 2p"], [16.3, 59.5, 1, "42% C 2p, 35% O 2p"], [16.5, 51.6, 3, "51% O 2p, 29% C 2p"], [16.5, 61.7, 1, "53% O 2p, 20% C 2p"], [16.7, 54.2, 1, "61% O 2p"], [16.8, 80.6, 2, "44% O 2p, 22% C 2p"], [17.0, 132.8, 1, "43% Cu 3d, 38% O 2p"], [18.6, 57.9, 4, "35% O 2p"], [24.5, 39.6, 4, "48% C 2s, 24% H 1s"], [30.2, 78.9, 4, "68% O 2s, 28% C 2p"], [33.5, 67.3, 4, "53% O 2s, 25% C 2s"], [81.7, 137.5, 4, "100% Cu 3p", "DFT's"], [83.3, 138.3, 2, "100% Cu 3p", "DFT's"], [126.1, 72.2, 2, "99% Cu 3s", "DFT's"], [281.8, 435.5, 8, "99% C 1s", "DFT's"], [523.2, 793.8, 8, "100% O 1s", "DFT's"]], "BEB_cross_section_Å²": {"12 eV": 0.196, "15 eV": 1.37, "20 eV": 4.65, "30 eV": 10.1, "50 eV": 15.7, "70 eV": 17.6, "100 eV": 18.2, "200 eV": 16.0, "500 eV": 10.4, "1000 eV": 6.57}, "its_peak": {"eV": 97, "Å²": 18.2}, "BEB_rate_coefficient_for_Maxwellian_electrons_m³_per_s": {"kT = 2 eV": 2e-16, "kT = 3 eV": 2.1e-15, "kT = 5 eV": 1.6e-14, "kT = 10 eV": 1e-13}, "agreement": "Its first level, at 10.04 eV, is 2% above ωB97M-V's vertical ionisation energy. Its peak is 18% above that on Hartree–Fock's levels, and its rate at kT = 3 eV is 61% above theirs."}, "in_ωB97M-V": {"dipole_moment_D": 0.02, "mean_polarisability_Å³": 12.8}, "atoms_in_ωB97X-D3(BJ)_Å": "Cu 0.000 0.000 0.000; O -1.884 -0.074 -0.603; C -1.477 -0.629 -1.674; C -2.432 -1.001 -2.769; O -0.225 -0.829 -1.785; H -2.616 -0.105 -3.382; H -3.390 -1.323 -2.341; H -2.000 -1.783 -3.406; O 0.225 0.828 1.785; C 1.478 0.628 1.675; C 2.428 0.998 2.773; O 1.885 0.072 0.604; H 3.429 1.187 2.366; H 2.489 0.150 3.473; H 2.052 1.871 3.323", "notes_on_the_results": {"doubts": ["ωB97M-V lies 0.31 eV outside the other functionals' range for the vertical ionisation energy, so the main value is unsure. In smaller compounds of transition metals where it did so, CCSD(T) usually lay towards the others.", "In ωB97M-V, Cu(OAc)2⁺ at the neutral's structure is a mixture of spins (⟨S²⟩ is 0.34, against 0.00 for a pure singlet), and no energy is corrected for that."]}, "run_times": ["ωB97X-D3(BJ) relaxations of a neutral species, with its vibrations, and its single points in four functionals and with spin–orbit coupling, and its ions at that structure, its Hartree–Fock orbitals and its dipole in small fields, in PySCF (15 atoms): 2,243 s on 8 vCPUs (AMD EPYC).", "ωB97X-D3(BJ) single points of a neutral and its cation, with the neutral's Hartree–Fock orbitals and G0W0 levels, in PySCF (15 atoms): 432 s on 8 vCPUs (Intel Xeon)."]}